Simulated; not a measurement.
{"film": "hydrogenated amorphous silicon carbonitride (SiCN:H) with 21% H", "guest": "Cu", "charge": "0", "method": "Plane-wave PAW DFT in our DFT code, at Γ, in fixed periodic cells with one added atom of the guest. Many starts were proposed by a learned potential, and r²SCAN found every structure here, with a cutoff of 330 eV, coarse grids and a held total spin. Energies are single points at those structures, with a free spin and the program's search for lower electronic states, in r²SCAN, r²SCAN+rVV10 and PBEsol at 570 eV, and in HSE06 and DD-PBE0 at 510 eV. (The cutoffs are smooth, and the program's warnings quote their upper ends, 10% higher.) Another method may prefer another site, spin or path than r²SCAN's. DD-PBE0 is PBE0 with 1/ε∞ of exact exchange, here 0.23. A full shell with a wide gap was tested for a magnetic state only in r²SCAN. There is no spin–orbit coupling, and no thermal or zero-point term. A cell's highest filled and lowest empty Kohn–Sham levels are given where they lie at the guest, shifted for its images, which can put them outside the gap.", "cells": "The film is modelled by 5 periodic cells, with no surface, which were chosen from 12 for a low energy and a wide gap. Each was built from chosen groups, with no dangling bond, by Wooten, Winer and Weaire's bond switching on our own rough springs, at a chosen 2.35 g/cm³, so its chemistry is assumed, and a deposited film has more defects. The learned potential PET-MAD-S 1.6 then relaxed each, with or without a brief anneal, and kept whichever of 60 or more local disturbances lowered it, and r²SCAN+rVV10 relaxed it to zero stress. This record uses 2 of them. Once relaxed, the first has one twofold N.", "check_against_measurements": "This film and charge haven't been checked. In the method's main check, which it missed, singly charged ions' barriers in SiO₂ and As₂Se₃ were about a quarter too low. Six looser comparisons were from 56% too low to 31% too high, and four disputed or doubtful measurements were missed by factors of 2 to 9.", "known_errors": "Cells' barriers scatter by a median 21% of their mean. A missed chain leaves a barrier too high, and a missed site too low. Searched twice as hard from another seed, 11 barriers under 2.8 eV moved by a mean of 7% (37% at worst). Higher ones are usually too high: 11 moved by a mean of 12% (39% at worst), mostly downwards. The RPA, at r²SCAN's structures, differed from 113 full shells' barriers by a mean of 4%, and VASP's r²SCAN from 14 barriers by 1%. In cells four times as large, 9 barriers at charge +1 moved by a mean of 1.4%, and 3 other saddles weren't found again. Real films have rarer and deeper traps, and other defects, than a few small cells do.", "film_alone": {"atoms_in_a_cell": {"Si": 46, "N": 32, "C": 26, "H": 28}, "density_g_per_cm3": 2.51, "r²SCAN_permittivity_at_Γ_as_a_median_of_three_cells": {"static": 7.48, "optical": 4.29}, "gap_at_Γ_eV": {"r²SCAN": 3.16, "r²SCAN+rVV10": 3.14, "PBEsol": 2.68, "HSE06": 3.91, "DD-PBE0": 4.5}, "flaws_summed_over_these_cells": {"N with 2 bonds": 1, "C with 5 bonds": 1, "Si with 5 bonds": 1, "N with 4 bonds": 1}}, "definitions": "A cell's barrier is the highest top on the lowest chain of hops found that takes the guest from its lowest site to a site at least 10 Å away, and counts from the lowest site. The search, in r²SCAN, pulled the guest from the low sites in many directions, ran elastic bands between some of them, converged the saddles that mattered, and relaxed to both sides of each. The other methods were run only at the first site and r²SCAN's one or two highest tops, so they can miss their own highest. It's that atom's own barrier, with no field and no other defect. The charge is the whole cell's, and the barrier has no correction for its images. The film's strain energy is that of its atoms as they stand, with the guest taken away, over the untouched film. Its lasting change compares the last site with the first, each emptied and relaxed. Two of the film's atoms count as bonded up to 0.33 Å over their covalent radii's sum, unless both are Si, Ge, B or P and they share two or more N, O or C neighbours. A bond is listed as broken or made only if their distance also changes by over 0.5 Å, and a metal's contacts with metals, Si or Ge aren't listed.", "this_charge's_mean_energy_over_the_stablest_at_mid-gap_eV": {"HSE06": 0.34}, "methods_spread_percent_of_r²SCAN's": 10, "methods_agree_on_the_cells'_order": true, "rates": {"about": "log₁₀ of the rate a second of such a move, from each method's mean barrier, with an assumed prefactor of 10¹³ a second, no field, and the film and the charge unchanged. An error of 0.2 eV is 1.5 powers of ten at 400 °C.", "100 °C": {"r²SCAN": -10.8, "r²SCAN+rVV10": -10.6, "PBEsol": -11.2, "HSE06": -8.7, "DD-PBE0": -8.9, "r²SCAN's_slowest_and_fastest_cells": [-17.8, -3.7]}, "400 °C": {"r²SCAN": -0.2, "r²SCAN+rVV10": -0.1, "PBEsol": -0.4, "HSE06": 0.9, "DD-PBE0": 0.9, "r²SCAN's_slowest_and_fastest_cells": [-4.1, 3.7]}}, "by_cell": {"cell 1": {"search": "234 pulls and 14 bands met 145 sites and 30 converged saddles, in 11,260 force calls, of which the last 4,194 gained little or nothing.", "r²SCAN": {"lowest_site": {"film's_bonds_changed": {"broken": {"Si–H": 2, "Si–N": 2, "Si–C": 1}, "made": {"Si–C": 1, "Si–Si": 1, "Si–N": 2, "N–H": 1}}, "neighbours_Å": "H 1.53, C 2.10, N 2.23, N 2.38", "cell's_moment_μB": 1.0, "film's_strain_energy_eV": -0.21}, "highest_top": {"distance_from_the_lowest_site_Å": 9.2, "film's_bonds_changed_since_then": {"broken": {"Si–N": 1, "Si–C": 1}, "made": {"Si–N": 1, "Si–H": 1}}, "neighbours_Å": "N 1.96, N 2.55", "guest's_Bader_charge_e": 0.6, "cell's_moment_μB": 1.0, "film's_strain_energy_eV": -1.76}, "hops": [{"top_eV": 0.72, "top_is": "the highest point of a pull or a band, as no saddle converged", "neighbours_at_the_top_Å": "H 1.50, H 1.67, H 2.03, H 2.05, N 2.12", "next_site_eV": 0.5, "neighbours_there_Å": "H 1.46, H 1.78, N 1.94", "guest_moves_Å": 3.3, "film's_largest_move_Å": 2.8, "lesser_sites_passed": 1}, {"top_eV": 0.97, "top_is": "the highest point of a pull or a band, as no saddle converged", "neighbours_at_the_top_Å": "H 1.74, N 2.05, N 2.49", "next_site_eV": 0.44, "neighbours_there_Å": "N 1.95, N 1.98", "guest_moves_Å": 1.4, "film's_largest_move_Å": 1.1}, {"top_eV": 1.14, "top_is": "a site with next to no barrier beside it", "neighbours_at_the_top_Å": "N 2.11, N 2.17, N 2.44, Si 2.44", "next_site_eV": 0.11, "neighbours_there_Å": "N 1.96, N 2.10, Si 2.28", "guest_moves_Å": 0.2, "film's_largest_move_Å": 0.7, "lesser_sites_passed": 1}, {"top_eV": 0.69, "neighbours_at_the_top_Å": "H 1.60, N 2.00, N 2.51, C 2.54", "next_site_eV": 0.48, "neighbours_there_Å": "H 1.64, N 1.91, C 2.24", "guest_moves_Å": 3.7, "film's_largest_move_Å": 0.6, "lesser_sites_passed": 1}, {"neighbours_at_the_top_Å": "N 1.96, N 2.55", "next_site_eV": 0.87, "neighbours_there_Å": "H 1.83, N 1.92, H 1.96", "guest_moves_Å": 3.4, "film's_largest_move_Å": 1.4, "lesser_sites_passed": 2}, {"top_eV": 1.13, "neighbours_at_the_top_Å": "H 1.91, N 2.20, N 2.21, Si 2.42", "next_site_eV": 0.81, "neighbours_there_Å": "N 1.92, H 2.06, C 2.24, Si 2.31", "guest_moves_Å": 1.9, "film's_largest_move_Å": 0.7}], "film's_bonds_changed_at_the_end": {"broken": {"Si–N": 1, "Si–C": 1}, "made": {"Si–N": 1, "Si–H": 1}}, "lasting_change_in_the_film_eV": -1.06}}, "cell 2": {"search": "245 pulls and 8 bands met 77 sites and 24 converged saddles, in 9,448 force calls, of which the last 3,813 gained little or nothing.", "r²SCAN": {"lowest_site": {"film's_bonds_changed": {"broken": {"Si–N": 1, "Si–C": 1}}, "neighbours_Å": "H 1.67, C 2.05, Si 2.28, Si 2.38", "guest's_Bader_charge_e": 0.24, "cell's_moment_μB": 1.0, "guest's_Hirshfeld_moment_μB": 0.2, "lowest_empty_level": {"over_the_film's_valence_edge_eV": 1.19, "share_on_the_guest": 0.2}, "film's_strain_energy_eV": 0.84, "atoms_within_3.6_Å_of_the_guest_xyz": "H -1.01 0.86 -1.02; C 1.61 -0.90 0.90; Si -1.30 -1.15 1.48; Si 2.24 -0.38 -0.71; H 0.17 0.70 2.49; H -2.07 1.57 0.85; Si -0.94 0.64 -2.57; N 0.00 -2.86 -0.53; Si 0.85 -2.63 1.00; N 0.75 0.85 -2.93; N 2.01 -1.59 -1.87; N -0.85 -1.04 -2.92; H 1.35 2.40 1.76; H -3.15 0.96 -0.40; H -0.36 2.48 2.20; Si 2.09 -0.33 2.64; N -2.58 -2.13 0.67; N 0.85 0.67 3.25; C -0.36 -2.54 2.30; C -3.00 1.75 0.32; Si 1.00 -1.04 -3.23"}, "highest_top": {"distance_from_the_lowest_site_Å": 9.7, "film's_bonds_changed_since_then": "none", "neighbours_Å": "H 1.71, C 2.16, C 2.39, Si 2.43, Si 2.47, Si 2.49, N 2.58", "guest's_Bader_charge_e": 0.57, "cell's_moment_μB": 1.0, "film's_strain_energy_eV": 1.39, "atoms_within_3.6_Å_of_the_guest_xyz": "H 0.16 1.35 1.03; C 0.13 -2.11 -0.42; C -0.69 2.04 0.75; C -2.35 -0.21 -0.34; Si -1.60 -1.82 0.22; Si 1.47 -1.36 -1.45; Si -1.87 1.51 -0.66; N 2.49 -0.64 -0.22; H 0.66 -2.56 0.41; C 0.47 -0.37 -2.63; N -1.31 -1.53 1.92; H 1.50 2.28 0.68; H -2.87 0.11 0.57; H -0.18 2.94 0.39; H -0.38 -1.06 -2.76; N -1.78 1.52 -2.42; Si -0.28 1.18 -3.15; Si 3.24 0.97 -0.34; H 0.49 0.74 3.39; C 2.56 2.24 0.93; Si 0.09 -2.45 2.62"}, "hops": [{"top_eV": 1.14, "top_is": "the highest point of a pull or a band, as no saddle converged", "neighbours_at_the_top_Å": "N 2.00, H 2.02, N 2.06, Si 2.44", "next_site_eV": 0.73, "neighbours_there_Å": "N 1.88, N 1.89", "guest_moves_Å": 2.8, "film's_largest_move_Å": 0.8}, {"top_eV": 1.8, "neighbours_at_the_top_Å": "H 1.65, N 1.87", "next_site_eV": 0.83, "neighbours_there_Å": "C 1.89, N 1.91, H 2.19", "guest_moves_Å": 3.3, "film's_largest_move_Å": 0.3}, {"top_eV": 2.05, "neighbours_at_the_top_Å": "H 1.60, H 1.78, H 1.86, N 2.53, Si 2.63", "next_site_eV": 1.54, "neighbours_there_Å": "H 1.70, N 1.99, N 2.13, H 2.18, Si 2.53", "guest_moves_Å": 5.0, "film's_largest_move_Å": 0.8, "lesser_sites_passed": 2}, {"top_eV": 2.27, "neighbours_at_the_top_Å": "H 2.01, H 2.05, N 2.08, H 2.21, C 2.45, Si 2.55, Si 2.74", "next_site_eV": 2.08, "neighbours_there_Å": "C 2.04, C 2.04, H 2.10, C 2.11, Si 2.33, Si 2.34, Si 2.35", "guest_moves_Å": 3.1, "film's_largest_move_Å": 0.8, "lesser_sites_passed": 1}, {"top_eV": 2.28, "neighbours_at_the_top_Å": "H 1.71, C 2.16, C 2.39, Si 2.43, Si 2.47, Si 2.49, N 2.58", "next_site_eV": 1.11, "neighbours_there_Å": "N 1.94, C 2.10, N 2.16, Si 2.31, Si 2.46", "guest_moves_Å": 5.4, "film's_largest_move_Å": 0.8, "lesser_sites_passed": 1}, {"top_eV": 1.54, "neighbours_at_the_top_Å": "H 1.75, N 2.09, Si 2.28", "next_site_eV": 0.0, "neighbours_there_Å": "H 1.67, C 2.05, Si 2.28, Si 2.38", "guest_moves_Å": 2.4, "film's_largest_move_Å": 0.6}], "film's_bonds_changed_at_the_end": "none", "lasting_change_in_the_film_eV": 0.0}}}, "doubts": ["Some of these results are doubtful; see the notes after them."], "notes_on_the_results": {"doubts": ["At the lowest site in cell 1, in r²SCAN, r²SCAN+rVV10, PBEsol, HSE06 and DD-PBE0, much of the spin lies in the film, away from the guest.", "At the highest top in cell 1, in PBEsol, an electron lies in the film, away from the guest.", "At the highest top in cell 1, in r²SCAN, r²SCAN+rVV10, HSE06 and DD-PBE0, much of the spin lies in the film, away from the guest.", "At the lowest site in cell 1, the guest binds to or undoes a flaw of the cell's own (N with 2 bonds), which may hold some of the charge, and may be rarer in a real film.", "At the highest top in cell 2, in r²SCAN, r²SCAN+rVV10, PBEsol, HSE06 and DD-PBE0, much of the spin lies in the film, away from the guest.", "At the lowest site in cell 2, the guest binds to or undoes a flaw of the cell's own (N with 4 bonds), which may hold some of the charge, and may be rarer in a real film."]}, "run_times": ["further relaxations at one charge, in r²SCAN at the searches' cutoff, in our DFT code, 2 runs (133 atoms): 119 to 163 s each on one H200.", "a stretch of the search for hops, in r²SCAN at the searches' cutoff, in our DFT code, 2 runs (133 atoms): 1,786 to 2,006 s each on one H200.", "bands that could complete a lower chain, in r²SCAN at the searches' cutoff, in our DFT code (133 atoms): 121 s on one H100.", "single points in r²SCAN, with the search for lower states, in our DFT code, 7 runs (132 to 133 atoms): 126 to 862 s each on 8 vCPUs (AMD EPYC, Intel Xeon).", "single points in r²SCAN, then r²SCAN+rVV10, then PBEsol, with the search for lower states, in our DFT code, 6 runs (133 atoms): 207 to 635 s each on 8 vCPUs (AMD EPYC, Intel Xeon).", "single points in HSE06, then DD-PBE0, with the search for lower states, in our DFT code, 6 runs (133 atoms): 26 to 46 s each on one H200.", "relaxations of the film with the guest taken out, in r²SCAN at the searches' cutoff, in our DFT code, 2 runs (132 atoms): 379 to 550 s each on 4 vCPUs (AMD EPYC)."]}